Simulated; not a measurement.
{"formula": "BiSeI", "space_group": "Pnma", "property": "relaxed structure and ground state", "method": {"name": "PBE+D3", "program": "dft", "in_general": "The crystal is relaxed with density functional theory in a plane-wave PAW code, using PBE+D3, with spin. That is PBE, a GGA functional, with the D3(BJ) correction for dispersion forces. DFT starts from a learned potential's guess (PET-MAD or PET-OMat) where that lies near the starting structure, and from the starting structure too where the guess goes far. A few collinear magnetic orders are tried wherever a moment survives, and the relaxation keeps the starting symmetry unless such an order lowers it. All this is at 0 K, for perfectly ordered crystals, without zero-point energy, spin–orbit coupling or a Hubbard U.", "caveats": ["Spin–orbit coupling, which is left out, may narrow or close this gap. In our tests on 266 insulators with bismuth, pooled over methods from PBE and r²SCAN to hybrids and G₀W₀, it took 0.45 eV off the gap in the median, and up to 1.7."]}, "values": {"volume_Å3_per_atom": 31.95, "density_g_per_cm3": 7.19, "formation_energy_eV_per_atom": -0.433, "band_gap_eV": 1.46, "least_direct_gap_eV": 1.48, "magnetic_order": "none"}, "structure": {"cell": {"a": 8.665, "b": 4.204, "c": 10.523}, "sites": [["Bi", "4c", 0.1334, 0.25, 0.1285], ["Se", "4c", 0.3292, 0.25, 0.4467], ["I", "4c", 0.0145, 0.25, 0.6707]], "relaxed_in": "PBE+D3", "starting_structure": "a measured one from the Crystallography Open Database", "before_relaxation": {"space_group": "Pnma", "cell": {"a": 8.697, "b": 4.221, "c": 10.574}, "sites": [["Bi", "4c", 0.1285, 0.25, 0.1275], ["Se", "4c", 0.3306, 0.25, 0.4485], ["I", "4c", 0.0149, 0.25, 0.6718]]}}, "measured": ["Measured at an unlisted temperature: a = 8.697 Å, b = 4.221 Å and c = 10.574 Å (Braun and DiSalvo, Acta Crystallographica C, 2000; COD 2010577). The relaxed volume is 1.2% smaller. In the measured cell, the relaxed fractional coordinates put every atom within 0.05 Å of its measured place."], "notes_on_the_results": {"notes": ["Relaxed BiSeI: space group Pnma, 12 atoms in the primitive cell, 31.95 Å³ per atom, 7.19 g/cm³", "Neighbours: Bi has 3 Se (1 at 2.75 and 2 at 2.86 Å) and 4 I (2 at 3.24 and 2 at 3.73 Å) [1 more Se at 3.75 Å]. Se has 3 Bi (1 at 2.75 and 2 at 2.86 Å). I has 4 Bi (2 at 3.24 and 2 at 3.73 Å, the nearest two 81° apart).", "The strongest bonds, judged by their lengths, form chains, and the shortest contact between those is Se–I at 3.60 Å.", "Formation energy: −0.433 eV per atom, from rhombohedral Bi (space group R-3m), trigonal Se (space group P3_121) and solid I₂ (space group Cmce).", "Magnetism: no moments survive from a start with parallel spins.", "Band gap (PBE+D3): 1.46 eV, indirect, from a point near k = (0.02, 0, 0.44) to a point near k = (0.31, 0, 0.39). At their nearest, the two edges' k-points lie 0.21 Å⁻¹ apart. The least direct gap is 1.48 eV, at a point near k = (0.29, 0, 0.37). Spin–orbit coupling, which is left out, may narrow or close this gap. In our tests on 266 insulators with bismuth, pooled over methods from PBE and r²SCAN to hybrids and G₀W₀, it took 0.45 eV off the gap in the median, and up to 1.7. Here k is in the reciprocal axes of the conventional cell."]}, "run_times": {"this_calculation": ["PBE+D3 single point (12 atoms, 30 k-points, spin-polarised): 24 s on 4 vCPUs (AMD EPYC).", "PBE+D3 relaxation (12 atoms, 30 k-points, 9 steps): 52 s on 4 vCPUs (AMD EPYC).", "PBE+D3 relaxation (12 atoms, 108 k-points, 2 steps): 10 s on 16 vCPUs (AMD EPYC).", "PBE+D3 single point with band energies, 5 runs (12 atoms, 36 k-points): from 7 s (bands at 10 k-points) to 31 s (bands at 30 k-points) on 4 vCPUs (AMD EPYC), summing to 98 s.", "s-dftd3, D3 dispersion energies at several volumes (12 atoms): 1 s on 4 vCPUs (AMD EPYC).", "Together these used 14 vCPU-minutes."]}}